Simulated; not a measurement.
{"formula": "Sr4LaCo5O15", "space_group": "C2", "property": "band gap", "method": {"name": "HSE06, without phonons or spin–orbit coupling", "program": "dft", "known_error": "In our tests HSE06 left no gap in two magnets that are measured to have one of about 1 eV or more."}, "notes": ["The calculation keeps the crystal's symmetry, so it could miss a gap that needs orbitals or charges to order, or atoms to pair.", "The remaining notes are on the crystal's structure and ground state.", "r²SCAN+U can choose the wrong magnetic order, or give one to a crystal that really has none.", "With a U, an order of the d orbitals can distort a crystal far more than it really does."], "caution": "The crystal's structure or ground state is in some doubt; see the notes after the results.", "values": {"band_gap_eV": 0.0, "sizes_of_the_largest_moments_within_atomic_spheres_μB": {"Co": 2.7, "O": 0.2}}, "structure": {"cell": {"a": 16.251, "b": 5.473, "c": 6.669, "beta": 105.31}, "sites": [["Sr", "4c", 0.0981, 0, 0.4041], ["Sr", "4c", 0.1987, 0.4994, 0.8022], ["La", "2a", 0, 0.4963, 0], ["Co", "2b", 0, 0.5002, 0.5], ["Co", "4c", 0.1009, 0.9986, 0.9015], ["Co", "4c", 0.2006, 0.4981, 0.3028], ["O", "2a", 0, 0.9883, 0], ["O", "4c", 0.0473, 0.2517, 0.7087], ["O", "4c", 0.0488, 0.7419, 0.7133], ["O", "4c", 0.0941, 0.502, 0.4126], ["O", "4c", 0.142, 0.2516, 0.1037], ["O", "4c", 0.1484, 0.7347, 0.1155], ["O", "4c", 0.1977, 0.9955, 0.8178], ["O", "4c", 0.248, 0.2733, 0.4957]], "relaxed_in": "r²SCAN+U (U = 2.3 eV on Co)", "starting_structure": "a calculated one from the Materials Project"}, "ground_state": {"method": "r²SCAN+U", "program": "dft", "energy_above_hull_meV_per_atom": 46, "band_gap_eV": 0.0, "magnetic_order": "antiferromagnetic", "kind_of_order_is_decided_in_this_method": false}, "notes_on_the_results": {"notes": ["The valence and conduction bands overlap, by at least 0.04 eV.", "The remaining notes are on the crystal's structure and ground state.", "The crystal's relaxation began in space group C2/m with 25 atoms in the primitive cell, and didn't keep that symmetry.", "The magnetic order is undecided, since the lowest states are too close to rank with confidence.", "The crystal comes out as a metal with its U, which suits insulators: a U favours moments, and an order of charges or orbitals that would open a gap can be missed."]}, "run_times": {"this_property": ["HSE06 single point with band energies (50 atoms, 24 k-points, bands at 11 k-points, spin-polarised): 6.6 min on 32 vCPUs (AMD EPYC).", "PBEsol+U single point, 5 runs (50 atoms, 9 k-points, spin-polarised): 49 to 67 s each on 4 vCPUs (AMD EPYC), summing to 4.8 min.", "PBEsol+U search for the lowest filling of the orbitals, with its SCF unconverged (50 atoms, 9 k-points, spin-polarised, light settings): 13 min on 4 vCPUs (AMD EPYC).", "HSE06 single point with band energies (50 atoms, 24 k-points, bands at 11 k-points, spin-polarised): 4.5 min on 32 vCPUs (AMD EPYC).", "Together these used 7.1 vCPU-hours."]}}